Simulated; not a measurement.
{"formula": "GeV2O6", "space_group": "P-1", "property": "quasiparticle band gap", "method": {"name": "G₀W₀ from r²SCAN, without phonons or spin–orbit coupling", "program": "VASP 6.6.1", "known_error": "In our tests on 16 magnetic insulators of 3d metals, G₀W₀ from r²SCAN missed the measured gap, mostly an optical one, by 0.35 eV on average and by 1.1 at worst, and was usually too narrow, but in one more, which r²SCAN leaves nearly without a gap, it was 2.3 eV too narrow."}, "notes": ["The remaining notes are on the crystal's structure and ground state.", "r²SCAN+U can choose the wrong magnetic order, or give one to a crystal that really has none.", "A U can give moments to a compound with one d electron that really has none, as it does the metal SrVO₃, and VO₂, whose ions really pair."], "caution": "The crystal's structure or ground state is in some doubt; see the notes after the results.", "values": {"band_gap_eV": null}, "structure": {"cell": {"a": 2.872, "b": 4.644, "c": 7.082, "alpha": 87, "beta": 80.5, "gamma": 88.59}, "sites": [["Ge", "1a", 0, 0, 0], ["V", "2i", 0.327, 0.4679, 0.3147], ["O", "2i", 0.0678, 0.3112, 0.8108], ["O", "2i", 0.2268, 0.7052, 0.5499], ["O", "2i", 0.4414, 0.1736, 0.1258]], "relaxed_in": "r²SCAN+U (U = 1 eV on V)", "starting_structure": "a calculated one from the Alexandria database"}, "ground_state": {"method": "r²SCAN+U", "program": "our DFT code", "energy_above_hull_meV_per_atom": 61, "band_gap_eV": 0.45, "magnetic_order": "ferromagnetic", "kind_of_order_is_decided_in_this_method": false}, "notes_on_the_results": {"notes": ["G₀W₀ gives no result, since VASP's run in r²SCAN ended with no gap, and so would screen the crystal as a metal.", "The remaining notes are on the crystal's structure and ground state.", "The magnetic order is undecided, since the lowest states are too close to rank with confidence.", "The gap depends on the order: in r²SCAN+U and on the same k-points, another state, with opposed spins and no net moment, has a gap that is 0.18 eV wider."]}, "run_times": {"this_property": ["VASP, ground state for G₀W₀, unfinished (9 atoms, 6 k-points): 90 s on 16 vCPUs (AMD EPYC)."]}}